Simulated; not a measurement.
{"reaction": "[ZrPh4]2 → 2 ZrPh4", "what": "Splitting the dimer of tetraphenylzirconium, in the gas", "ligands": {"Ph": "phenyl"}, "about": "Each species is calculated as one uncharged molecule in vacuum, in its lowest form found, whatever its form in a real solid, liquid or vapour. Molecules are chosen to fill series, and some have never been made.", "series": ["Splitting the dimer of MPh4, in the gas", "Splitting the dimer of ZrZ4, in the gas"], "method": {"program": "The DFT code, in Gaussian basis sets, with all electrons and scalar relativity (X2C).", "structures": "Shapes, conformers and spins were searched with the learned potential OrbMol-v2. The lowest few of each spin were then relaxed in PBE0-D3(BJ), which also gave the harmonic vibrations. That used x2c-TZVPPall on C and H, and the energies' basis on other atoms.", "energies": "Single points on those structures, each with a search for lower electronic states, in x2c-TZVPPall (quadruple zeta from K on) with added diffuse functions, and with no counterpoise correction. Open shells are unrestricted, and so is a singlet where that lowers it. Each species has the spin that is lowest in ωB97M-V, which is the main method. ωB97M(2) is a double hybrid.", "thermal_terms": "An ideal gas at 1 bar, of rigid rotors with PBE0-D3(BJ)'s unscaled harmonic vibrations. The entropy of modes under about 100 cm⁻¹ is damped by Grimme's formula. Only one conformer counts, so entropies and free energies of floppy molecules are rough. All the methods share these terms, and the spin–orbit shift.", "charges_and_bond_orders": "Intrinsic charges and spin populations come from the DFT code's own form of intrinsic atomic orbitals, and bond orders are Wiberg–Mayer indices in similar orbitals.", "spin_orbit_coupling": "Its shift is that of self-consistent two-component PBE0, in a triple-zeta basis with spin–orbit core potentials on heavy atoms. A light degenerate radical has its first-order lowering instead, and a free F, Cl or Br atom has its hydride's shift plus that lowering (an atom's from the DFT code's built-in PBE atom)."}, "check_against_measurements": "This reaction counts as unchecked, as the check had too few cases like it. On 20 measured enthalpies of splitting dimers (halides of Li, Na, K, Al, Ga, In, Sn and Fe, and Al2Me6), ωB97M-V is off by a mean of 5 kJ/mol (3.1%), and passes the marks that were set beforehand.", "check_of_the_search": "Of 139 random reactions that were searched again, with 2.5 times the effort and other random starts, 0 of 263 species and 2 of 32 saddles came out over 4 kJ/mol lower. The largest fall in a barrier was 41 kJ/mol (13%). The reaction enthalpies moved by a mean of 0.1 kJ/mol (0.04%). That leaves out 1 whose repeat hadn't ended.", "products_less_reactants": {"enthalpy_at_298_K_kJ_per_mol": {"ωB97M-V": 103.7, "PBE0-D3(BJ)": 89.1, "r²SCAN-D4": 72.6, "ωB97M(2)": 117.3}, "agreement": "The 4 values agree on its sign. They span 45 kJ/mol, or 43% of ωB97M-V's.", "its_parts_kJ_per_mol": {"ωB97M-V electronic energy": 112.1, "spin–orbit shift": -0.1, "PBE0-D3(BJ) zero-point energy": -10.2, "heating to 298 K": 1.9}, "PBE0-D3(BJ)_entropy_at_298_K_J_per_mol_K": 269, "ωB97M-V_Gibbs_energy_at_1_bar_kJ_per_mol": {"298 K": 24, "500 K": -30, "700 K": -83}, "D3(BJ)_dispersion's_part_of_PBE0's_value_kJ_per_mol": 108.6}, "ceilings_on_the_rate": {"method": "A rough ceiling, as no path was searched: the equilibrium constant, times the rate at which the two products would rejoin if every collision of hard spheres 5 Å across did so, and at most kT/h. A barrier to rejoining, a change of spin or the need to line up makes the real rate lower, perhaps by powers of ten. It's the forward rate alone, in the high-pressure limit, so a small molecule at a reactor's pressure can be far slower, and a surface far faster. The rates aren't checked against measurements, and an error of 10 kJ/mol changes one 8-fold at 300 °C. The methods share their entropies, whose error can be tenfold too, and isn't in the spread.", "200 °C": {"log10_of_the_rate_per_s": {"ωB97M-V": 11.7, "PBE0-D3(BJ)": 13.0, "r²SCAN-D4": 13.0, "ωB97M(2)": 10.2}, "spread_across_methods_in_powers_of_ten": 2.8, "at the cap that kT/h sets": ["PBE0-D3(BJ)", "r²SCAN-D4"], "in_ωB97M-V": {"set_by": "the products' parting", "ΔH_kJ_per_mol": 101, "log10_of_the_prefactor_of_exp(−ΔH/RT)_per_s": 22.9}}, "300 °C": {"log10_of_the_rate_per_s": {"ωB97M-V": 13.1, "PBE0-D3(BJ)": 13.1, "r²SCAN-D4": 13.1, "ωB97M(2)": 12.4}, "spread_across_methods_in_powers_of_ten": 0.7, "at the cap that kT/h sets": ["ωB97M-V", "PBE0-D3(BJ)", "r²SCAN-D4"]}, "400 °C": "In every method it's at the cap that kT/h sets, 10^13.1 per s, so the energies don't limit it."}, "species": [{"species": "[ZrPh4]2", "name": "tetraphenylzirconium dimer", "formula": "C48H40Zr2", "spin": "singlet", "starts_relaxed": {"by the learned potential": 104, "by DFT, until clearly higher": 2}, "in_PBE0-D3(BJ)": {"bonds_to_the_centre": [{"ligand": "Ph", "count": 2, "distances_Å": {"Zr–C": 2.249}, "bond_order": 0.77, "relaxed_force_constant_N_per_m": 161, "ligand's_intrinsic_charge_e": -0.36}, {"ligand": "Ph", "count": 2, "binds": "bridging", "distances_Å": {"Zr–C": [2.373, 2.514]}, "sum_of_those_bonds'_orders": 0.84, "ligand's_intrinsic_charge_e": -0.3}, {"ligand": "Ph", "count": 2, "distances_Å": {"Zr–C": 2.215}, "bond_order": 0.81, "relaxed_force_constant_N_per_m": 172, "ligand's_intrinsic_charge_e": -0.33}, {"ligand": "Ph", "count": 2, "distances_Å": {"Zr–C": 2.228}, "bond_order": 0.84, "relaxed_force_constant_N_per_m": 177, "ligand's_intrinsic_charge_e": -0.35}], "angles_degrees": {"C–Zr–C": [80, 83, 89, 90, 99, 104, 111, 114, 134, 156]}, "distance_between_the_centres_Å": 3.373, "bond_order_between_the_centres": 0.11, "centre's_charge_e": {"intrinsic": 1.34, "Bader": 2.23}, "dipole_moment_D": 2.78, "highest_filled_level_eV": -6.61, "orbital_gap_eV": 4.3, "zero_point_energy_kJ_per_mol": 1894.8, "entropy_at_298_K_J_per_mol_K": 1110, "strongest_harmonic_infrared_bands_[cm⁻¹,km/mol]": [[239, 146], [719, 206], [722, 160], [1091, 160], [3204, 222]], "atoms_Å": "Zr 0.000 0.000 0.000; C -0.905 2.456 1.707; C -1.641 3.261 2.565; C -2.968 2.956 2.829; C -3.544 1.840 2.241; C -2.794 1.032 1.398; C -1.455 1.317 1.100; H 0.126 2.739 1.508; H -1.181 4.132 3.020; H -3.551 3.587 3.491; H -4.580 1.594 2.445; H -3.263 0.152 0.971; C 0.990 -2.371 -1.854; C 2.061 -3.231 -2.032; C 3.298 -2.741 -2.429; C 3.456 -1.384 -2.653; C 2.383 -0.528 -2.441; C 1.118 -0.981 -2.027; H 0.028 -2.793 -1.595; H 1.922 -4.296 -1.885; H 4.130 -3.419 -2.580; H 4.409 -0.987 -2.983; H 2.560 0.531 -2.631; C -2.419 2.040 -4.518; C -3.669 2.591 -4.774; C -4.662 2.515 -3.809; C -4.400 1.894 -2.593; C -3.149 1.349 -2.348; C -2.129 1.406 -3.303; H -1.660 2.111 -5.297; H -3.867 3.076 -5.722; H -5.639 2.942 -4.001; H -5.172 1.840 -1.834; H -2.971 0.888 -1.383; C 2.700 -1.203 1.207; C 3.638 -1.547 2.171; C 3.448 -1.163 3.491; C 2.317 -0.439 3.840; C 1.383 -0.098 2.872; C 1.550 -0.470 1.530; H 2.876 -1.523 0.185; H 4.517 -2.116 1.893; H 4.179 -1.428 4.246; H 2.162 -0.138 4.871; H 0.508 0.470 3.172; Zr -0.052 0.634 -3.312; C -0.286 3.178 -1.434; C 0.295 4.415 -1.207; C 1.600 4.505 -0.740; C 2.320 3.347 -0.498; C 1.738 2.113 -0.758; C 0.424 1.979 -1.242; H -1.320 3.144 -1.749; H -0.285 5.315 -1.370; H 2.046 5.473 -0.552; H 3.332 3.398 -0.115; H 2.346 1.234 -0.550; C 1.324 1.345 -6.099; C 2.072 2.065 -7.021; C 2.744 3.212 -6.625; C 2.663 3.636 -5.306; C 1.913 2.911 -4.390; C 1.225 1.748 -4.760; H 0.808 0.451 -6.436; H 2.131 1.730 -8.050; H 3.329 3.776 -7.342; H 3.184 4.533 -4.991; H 1.867 3.273 -3.367; C -2.048 -1.487 -4.846; C -2.329 -2.531 -5.717; C -1.296 -3.283 -6.257; C 0.016 -2.989 -5.915; C 0.283 -1.956 -5.029; C -0.736 -1.170 -4.470; H -2.874 -0.902 -4.456; H -3.357 -2.753 -5.981; H -1.512 -4.095 -6.941; H 0.830 -3.572 -6.331; H 1.323 -1.769 -4.769; C -1.591 -2.320 1.085; C -2.497 -3.357 1.267; C -3.373 -3.690 0.245; C -3.337 -2.989 -0.954; C -2.428 -1.957 -1.126; C -1.536 -1.593 -0.113; H -0.918 -2.078 1.906; H -2.520 -3.902 2.203; H -4.083 -4.498 0.381; H -4.015 -3.252 -1.758; H -2.413 -1.441 -2.081"}}, {"species": "ZrPh4", "name": "tetraphenylzirconium", "formula": "C24H20Zr", "spin": "singlet", "starts_relaxed": {"by the learned potential": 32, "by DFT, until clearly higher": 1}, "in_PBE0-D3(BJ)": {"bonds_to_the_centre": [{"ligand": "Ph", "count": 4, "distances_Å": {"Zr–C": 2.208}, "bond_order": 0.84, "relaxed_force_constant_N_per_m": 187, "ligand's_intrinsic_charge_e": -0.34}], "angles_degrees": {"C–Zr–C": [109, 110]}, "centre's_charge_e": {"intrinsic": 1.38, "Bader": 2.23}, "dipole_moment_D": 0.0, "highest_filled_level_eV": -7.13, "orbital_gap_eV": 5.38, "zero_point_energy_kJ_per_mol": 942.3, "entropy_at_298_K_J_per_mol_K": 689, "strongest_harmonic_infrared_bands_[cm⁻¹,km/mol]": [[272, 211], [717, 206], [1092, 143], [1103, 144], [3207, 117]], "atoms_Å": "Zr 0.000 0.000 0.000; C 2.510 1.751 -0.019; C 3.376 2.825 -0.178; C 2.872 4.061 -0.551; C 1.509 4.221 -0.763; C 0.651 3.143 -0.604; C 1.131 1.882 -0.227; H 2.930 0.792 0.282; H 4.440 2.699 -0.010; H 3.542 4.904 -0.676; H 1.118 5.189 -1.055; H -0.411 3.290 -0.776; C -2.560 0.847 -1.447; C -3.875 1.203 -1.715; C -4.824 1.125 -0.708; C -4.459 0.691 0.560; C -3.143 0.338 0.819; C -2.162 0.408 -0.177; H -1.835 0.912 -2.257; H -4.159 1.538 -2.706; H -5.853 1.401 -0.910; H -5.204 0.629 1.345; H -2.878 0.003 1.818; C 1.649 -1.307 -2.498; C 1.938 -2.327 -3.392; C 1.182 -3.493 -3.383; C 0.138 -3.636 -2.482; C -0.145 -2.609 -1.592; C 0.600 -1.423 -1.577; H 2.252 -0.404 -2.523; H 2.753 -2.218 -4.097; H 1.409 -4.290 -4.081; H -0.454 -4.544 -2.475; H -0.976 -2.744 -0.899; C 0.833 -2.175 2.293; C 1.000 -2.583 3.608; C 0.765 -1.691 4.647; C 0.365 -0.393 4.370; C 0.202 0.008 3.050; C 0.430 -0.870 1.982; H 1.023 -2.887 1.496; H 1.313 -3.597 3.827; H 0.896 -2.011 5.674; H 0.184 0.305 5.180; H -0.105 1.036 2.860"}}], "notes_on_the_results": {"remarks": ["The dimer is bridged by 2 Ph."]}, "run_times": ["search over shapes, conformers and spins, with the learned potential OrbMol-v2, 2 runs (45 to 90 atoms): 356 to 7,617 s each on 4 vCPUs (AMD EPYC).", "PBE0-D3(BJ) relaxations and vibrations, in the DFT code (90 atoms): 248 s on one H200.", "single points in four functionals, with PBE0's charges and bond orders, in the DFT code (90 atoms): 117 s on one H200.", "PBE0-D3(BJ) relaxations and vibrations, in the DFT code (45 atoms): 976 s on 32 vCPUs (AMD EPYC).", "single points in four functionals, with PBE0's charges and bond orders, in the DFT code (45 atoms): 470 s on 32 vCPUs (AMD EPYC).", "PBE0 single points without and with spin–orbit coupling, in the DFT code (90 atoms): 114 s on 32 vCPUs (AMD EPYC).", "PBE0 single points without and with spin–orbit coupling, in the DFT code (45 atoms): 77 s on 16 vCPUs (AMD EPYC)."]}